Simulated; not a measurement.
{"material": "amorphous Sb₃₇Ge₃₀Se₃₃", "nominal_atomic_percent": {"Ge": 30.0, "Sb": 37.0, "Se": 33.0}, "how_its_cells_were_made": "A learned potential (a NEP) cooled 6 melts of about 100 atoms (starting temperature 1200 K) at 0.7 K/ps, under 0.3 GPa, and another, PET-MAD, annealed them. VASP, in r²SCAN+rVV10 without spin, then relaxed each glass's atoms and volume at 0 K. The melts were cooled under a load, which was chosen to bring six trial glasses near their measured densities. So fast a quench leaves more disorder than a real glass has, and the composition may really crystallise or unmix.", "cell": "Number 5 of 6. One cell's values scatter about the glass's.", "atoms_in_the_cell": {"Ge": 29, "Sb": 36, "Se": 32}, "structure": {"method": "A learned potential's quench, last relaxed in r²SCAN+rVV10 by our DFT code.", "cubic_cell_side_angstrom": 14.085, "positions_angstrom": {"Ge": [[11.23, 0.6, 1.84], [0.57, 2.42, 2.34], [1.7, 10.61, 7.74], [5.98, 7.19, 2.38], [9.69, 7.62, 10.9], [1.0, 13.29, 0.74], [11.87, 12.54, 0.78], [3.18, 8.07, 4.92], [0.78, 4.68, 7.23], [4.86, 9.0, 9.85], [10.25, 1.42, 6.88], [6.32, 9.39, 3.5], [3.8, 2.97, 1.8], [9.2, 0.02, 3.11], [1.98, 2.59, 7.87], [9.03, 1.82, 4.79], [1.85, 2.58, 10.37], [5.04, 10.63, 6.75], [0.94, 6.9, 8.25], [3.67, 10.55, 1.15], [0.41, 13.57, 9.34], [12.98, 0.97, 3.51], [1.08, 7.61, 13.76], [9.42, 9.74, 5.62], [1.02, 5.05, 13.71], [5.82, 3.55, 8.35], [11.56, 6.57, 5.97], [8.94, 11.9, 4.37], [9.54, 5.02, 6.18]], "Sb": [[0.39, 12.8, 3.34], [6.12, 6.65, 10.53], [3.13, 4.24, 12.06], [9.19, 13.66, 10.73], [4.05, 10.83, 3.8], [0.81, 0.37, 6.84], [12.63, 8.23, 7.78], [12.72, 2.05, 5.95], [13.8, 10.23, 5.93], [6.57, 12.55, 5.58], [11.95, 6.77, 1.61], [3.16, 8.31, 7.74], [5.71, 9.8, 13.67], [6.54, 2.64, 4.84], [10.46, 10.23, 8.02], [6.78, 5.21, 6.11], [10.64, 11.26, 11.44], [12.37, 8.15, 10.73], [7.01, 0.13, 1.54], [4.56, 5.79, 4.16], [1.84, 4.78, 2.18], [9.15, 2.27, 12.57], [10.96, 4.44, 11.92], [0.29, 6.1, 10.69], [4.98, 13.62, 3.53], [3.69, 10.61, 11.65], [9.86, 2.81, 1.19], [13.22, 2.78, 10.67], [6.44, 3.54, 12.45], [5.2, 12.66, 10.1], [9.17, 13.2, 7.86], [4.06, 1.93, 13.43], [6.51, 3.02, 2.01], [12.33, 4.19, 0.35], [9.37, 7.87, 0.8], [13.69, 5.21, 4.86]], "Se": [[2.1, 0.27, 10.88], [8.35, 6.81, 9.07], [12.8, 4.21, 8.48], [8.61, 9.66, 11.48], [10.95, 8.34, 4.38], [7.97, 10.73, 2.45], [13.63, 12.17, 13.31], [2.57, 1.53, 3.4], [7.22, 8.69, 5.65], [0.64, 11.23, 9.83], [8.97, 6.27, 12.8], [9.92, 11.63, 13.93], [4.14, 2.32, 7.0], [12.83, 8.36, 13.84], [7.02, 12.82, 11.94], [9.52, 3.38, 8.05], [12.39, 0.38, 10.15], [3.26, 12.76, 0.21], [12.07, 11.98, 7.0], [0.72, 1.49, 0.09], [1.77, 8.14, 11.52], [1.81, 9.11, 1.44], [8.17, 6.21, 2.36], [5.82, 2.1, 10.39], [3.32, 12.34, 7.41], [10.33, 3.79, 4.25], [5.08, 7.3, 0.12], [4.46, 5.57, 8.9], [6.83, 0.2, 7.48], [6.47, 10.6, 8.86], [12.4, 11.31, 2.77], [0.81, 7.62, 4.7]]}}, "density": {"method": "The volume that VASP's r²SCAN+rVV10 gave after the learned potential's quench.", "known_error": "It was about 4% under the measured density in 32 chalcogenide glasses and films.", "g_per_cm3": 5.36}, "thermal_conductivity": {"method": "Calculated by the harmonic theory of Allen and Feldman, in r²SCAN+rVV10 without spin, by our plane-wave PAW DFT code. That relaxed the cell's atoms again at its volume, to 0.003 eV/Å, and found its force constants by perturbation theory, at 300 eV and Γ. They were interpolated to 4×4×4 wavevectors. The long-ranged forces of the Born charges are left out in this cell, where the filled and empty levels at that k-point, which may be a defect's, lie within 0.5 eV, and the levels there are smeared by 0.05 eV. A mode's diffusivity sums its couplings to the others by the heat flux, and we gave that sum's delta function a Gaussian's standard deviation of 0.38 meV, which is four spacings of the lower half of the modes. The modes have Bose–Einstein statistics, and the structure is frozen at every temperature. Anharmonicity, the long free paths of sound waves, any electrons' heat and a film's interfaces are left out.", "known_error": "It usually reads low, and it failed its check on changes. For about 35 chalcogenide glasses and films at room temperature, it gave a median of about 0.75 of the measured value, and 0.6 to 1.15 for eight in ten. Most bulk selenides read about 0.7, as did Ge₂Sb₂Te₅, the best-measured film, while one laboratory's films and two Te-rich glasses mostly read high. It followed the changes among bulk Ge–Ga–Se glasses, but among like tellurides it did worse than assuming none. Other temperatures are unchecked, and many such glasses soften or crystallise below 600 K.", "at_300_k_w_per_m_k": 0.168, "along_x_y_and_z_at_300_k_w_per_m_k": [0.187, 0.168, 0.149], "by_temperature_w_per_m_k": {"100 K": 0.154, "150 K": 0.162, "200 K": 0.166, "250 K": 0.167, "300 K": 0.168, "400 K": 0.169, "500 K": 0.169, "600 K": 0.169}}, "run_times": ["r²SCAN+rVV10 relaxation, perturbation theory and Allen–Feldman sums in our DFT code (97 atoms): 859 s on 16 vCPUs (AMD EPYC)."]}